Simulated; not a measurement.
{"formula": "Pd3Bi2S2", "space_group": "C2/m", "property": "orbital make-up of the electronic states", "method": {"name": "r²SCAN, with Löwdin's projections of the states", "program": "our DFT code", "known_error": "In our tests on 61 crystals, our DFT code and VASP agreed within 0.05 eV on a centre and 1 point on a share nine times in ten, but another choice of orbitals often changes a share by 10 to 60% of itself, and typically moves a centre by 0.1 eV, or by 0.3 for an early metal's d and 0.7 for a metal's p."}, "notes": ["Our DFT code projects the states on free atoms' orbitals, made orthogonal by Löwdin's method, and our own script averages over energy, so counts and shares are approximate.", "A shell's centre is the mean energy of the middle 80% of its filled states, over all its element's atoms, and its marks are the means around their 10% and 90% points. Its count includes its share of the bonds, so a formally empty shell has one too.", "Energies are from the Fermi level, and states are counted down to −12 eV, or −17 for Bi 6s, Bi 6p and S 3p. A shell may have gaps between its marks, so its centre is a mean and needn't be a level. Weight in a distant band can pull a mark far out, and the centre too.", "Densities of states are of both spins, and are converged to about 5%, except beside narrow peaks and in dips. Those at the Fermi level are averaged over about 0.1 eV, so beside a steep edge they take in its tail.", "The rest of the states lies in shells that aren't named, such as most elements' outer s, or in no orbital, as between the atoms. Most metals' empty p shells aren't projected on, so their neighbours' counts and shares take in part of that weight.", "These states are calculated without spin–orbit coupling, which would split Bi 6p.", "The remaining notes are on the crystal's structure and ground state.", "A real form can lie above another if it is made at high pressure or temperature. DFT can also misrank two forms, as r²SCAN puts rutile above anatase, and hcp Co above bcc."], "caution": "The crystal's structure or ground state is in some doubt; see the notes after the results.", "structure": {"cell": {"a": 11.916, "b": 8.387, "c": 8.335, "beta": 134.25}, "sites": [["Pd", "4e", 0.25, 0.25, 0], ["Pd", "4g", 0, 0.2227, 0], ["Pd", "4i", 0.4728, 0, 0.6948], ["Bi", "4i", 0.2474, 0, 0.2366], ["Bi", "4i", 0.2802, 0, 0.783], ["S", "8j", 0.0225, 0.2206, 0.3032]], "relaxed_in": "r²SCAN", "starting_structure": "a calculated one from the Materials Project"}, "values": {"filled_shells": {"Pd 4d": {"electrons_per_atom": 9.1, "centre_eV": -3.62, "lower_mark_eV": -5.5, "upper_mark_eV": -1.8}, "Bi 6s": {"electrons_per_atom": 1.9, "centre_eV": -11.31, "lower_mark_eV": -12.0, "upper_mark_eV": -5.1}, "Bi 6p": {"electrons_per_atom": 2.8, "centre_eV": -3.52, "lower_mark_eV": -5.9, "upper_mark_eV": -0.7}, "S 3p": {"electrons_per_atom": 4.5, "centre_eV": -3.96, "lower_mark_eV": -6.2, "upper_mark_eV": -1.3}}, "states_at_the_fermi_level_per_eV_per_atom": 0.28, "mean_states_per_eV_per_atom_in_ranges_from_the_fermi_level": {"−1.5 to 0 eV": 0.4, "−0.3 to 0 eV": 0.28, "0 to 0.3 eV": 0.3, "0 to 1.5 eV": 0.51}, "shares_at_the_fermi_level_percent": {"Bi 6p": 46, "Pd 4d": 24, "S 3p": 21, "Bi 6s": 1, "the rest": 7}, "states_at_the_fermi_level_per_eV_per_atom_of_its_element": {"Pd 4d": 0.16, "Bi 6s": 0.013, "Bi 6p": 0.46, "S 3p": 0.21}}, "ground_state": {"method": "r²SCAN", "program": "our DFT code", "energy_above_hull_meV_per_atom": 11, "magnetic_order": "none"}, "notes_on_the_results": {"notes": ["Within 1.5 eV of the Fermi level the density of states, per eV and atom and averaged over about 0.1 eV, is highest (0.83) at the lower end of that range. Within 1.5 eV of the Fermi level it is lowest (0.23) at −0.50 eV.", "The remaining notes are on the crystal's structure and ground state.", "The crystal lies 11 meV per atom above another structure of this formula, one from the Materials Project in space group I2_13."]}, "run_times": {"this_property": ["Our DFT code, r²SCAN single point with density of states (14 atoms, 6×6×6 k-mesh, 11×11×11 k-mesh for the density of states): 61 s on 16 vCPUs (AMD EPYC)."]}}